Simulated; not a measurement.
{"formula": "C2H7CuNO6P2", "space_group": "P2_1/c", "property": "effective masses", "method": {"name": "r²SCAN+rVV10 without spin–orbit coupling or phonons, as the bare bands' conductivity masses, averaged over each edge's carriers at 300 K", "program": "The DFT code and BoltzTraP2 26.3.1"}, "notes": ["A carrier's mass is the harmonic mean over directions.", "The distance to the next band is the least at one k-point, among the states within 0.1 eV of the edge.", "The moments are held in their order, which a real crystal may have lost at 300 K. Another order, even of nearly the same energy, can halve or double a heavy mass.", "Values are capped at 50 mₑ. A heavier mass is only rough, and the interpolation's noise can make it far too light.", "Coordinates of k are in the reciprocal axes of the conventional cell.", "The remaining notes are on the crystal's structure and ground state.", "r²SCAN binds monovalent Cu in oxides too weakly against divalent Cu and the metal, by about 0.1 eV for each Cu atom in our test against measurement. So it makes Cu₂O unstable against CuO and Cu, though the real one is stable.", "Without a U, the gap in r²SCAN+rVV10 of a compound with moments on an open d shell can be several times too narrow.", "r²SCAN+rVV10 can choose the wrong magnetic order, or give one to a crystal that really has none."], "caution": "Some of these results are doubtful; see the notes after them.", "structure": {"cell": {"a": 8.714, "b": 7.346, "c": 13.177, "beta": 123.93}, "sites": [["N", "4e", 0.2405, 0.1785, 0.4757], ["H", "4e", -0.0013, 0.7836, 0.3289], ["H", "4e", 0.0471, 0.7539, 0.6267], ["H", "4e", 0.0977, 0.1316, 0.0119], ["H", "4e", 0.1715, 0.5498, 0.043], ["H", "4e", 0.2077, 0.0942, 0.4043], ["H", "4e", 0.2493, 0.1466, 0.6374], ["H", "4e", 0.4585, 0.6095, 0.6715], ["Cu", "4e", 0.4745, 0.1956, 0.0252], ["C", "4e", 0.0879, 0.189, 0.9323], ["C", "4e", 0.2698, 0.0633, 0.5774], ["P", "4e", 0.116, 0.4982, 0.3546], ["P", "4e", 0.4914, 0.0198, 0.3325], ["O", "4e", 0.0221, 0.6602, 0.3748], ["O", "4e", 0.035, 0.0383, 0.7215], ["O", "4e", 0.328, 0.5222, 0.4309], ["O", "4e", 0.3829, 0.6133, 0.8586], ["O", "4e", 0.4287, 0.0107, 0.1949], ["O", "4e", 0.4759, 0.2157, 0.3598]], "relaxed_in": "r²SCAN+rVV10", "starting_structure": "a measured one from the Crystallography Open Database"}, "values": {"electron_mass_mₑ": "over 50", "electron_masses_by_direction_mₑ": {"along b": "over 50", "at 6° from a": "over 50", "at 6° from the normal to the ab plane": "over 50"}, "electron_density_of_states_mass_mₑ": 22, "effective_density_of_conduction_states_at_300_K_per_cm3": 2.6e+21, "conduction_bottom_at": "zone-boundary point k = (0.5, 0, −0.5)", "distance_to_the_next_conduction_band_of_its_spin_eV": 0.0, "hole_mass_mₑ": 9.1, "hole_masses_by_direction_mₑ": {"along c": 4.1, "along b": 12, "normal to the bc plane": "over 50"}, "hole_density_of_states_mass_mₑ": 9.6, "effective_density_of_valence_states_at_300_K_per_cm3": 7.4e+20, "valence_top_at": "zone-boundary point k = (0, 0, 0.5)", "distance_to_the_next_valence_band_of_its_spin_eV": 0.0}, "ground_state": {"method": "r²SCAN+rVV10", "program": "dft", "energy_above_hull_meV_per_atom": 134, "magnetic_order": "antiferromagnetic", "kind_of_order_is_decided_in_this_method": false}, "notes_on_the_results": {"notes": ["Electrons, whose edge lies at the zone-boundary point k = (0.5, 0, −0.5): 110 mₑ along b, 140 at 6° from a and 320 at 6° from the normal to the ab plane, with a harmonic mean of 160. Their density-of-states mass, with all bands and valleys, is 22.2 mₑ. At the edge's own wavevector, the next band of its spin lies 0.02 eV higher. Among the states within 0.1 eV of the edge, that vertical distance falls to zero.", "The valence band comes within 0.02 eV of its top at the zone-boundary point k = (0.5, 0, −0.5) too.", "Holes, whose edge lies at the zone-boundary point k = (0, 0, 0.5): 4.12 mₑ along c, 12.0 along b and 590 normal to the bc plane, with a harmonic mean of 9.14. Their band comes within 0.02 eV of that edge at the zone-boundary point k = (0.5, 0, −0.5), where the gap counts as direct. Their density-of-states mass, with all bands and valleys, is 9.57 mₑ. At the edge's own wavevector, the next band of its spin lies 0.14 eV lower. Among the states within 0.1 eV of the edge, that vertical distance falls to zero.", "HSE06 puts a band edge in another valley, so the masses may differ from these.", "The gap of these bands, 1.82 eV, is well under HSE06's, 4.40, but HSE06 can overstate the gaps of such compounds, so either may be the nearer.", "The remaining notes are on the crystal's structure and ground state.", "The magnetic order is undecided, since the lowest states are too close to rank with confidence.", "The gap depends on the order: in r²SCAN+rVV10 and on the same k-points, another state, with a net moment of 0.5 μB per formula unit, has a gap that is 0.08 eV narrower."], "on_the_method": {"known_error": "We have no test on magnets or on bands as narrow as its electrons' and holes', whose masses depend strongly on the functional, and whose real carriers often hop as small polarons."}}, "run_times": {"this_property": ["r²SCAN+rVV10 single point with band energies, 8 runs (76 atoms, 60 k-points, spin-polarised): from 70 s (bands at 28 k-points) to 5.9 min (bands at 160 k-points) on 16 vCPUs (AMD EPYC), summing to 31 min.", "BoltzTraP2, band interpolation and Boltzmann transport (76 atoms, 14 bands, 276 irreducible k-points): 4 s on 4 vCPUs (AMD EPYC).", "Together these used 8.4 vCPU-hours."]}}